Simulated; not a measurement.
{"formula": "TaVWRu", "space_group": "F-43m", "property": "relaxed structure and formation energy", "method": {"name": "r²SCAN", "program": "dft", "known_error": "On alloys and other crystals with few anions or none in our tests, it missed measured formation enthalpies by 0.05 eV per atom and volumes by 1.5% on average. Its competing phases and elements may have used any of our builds. Put on one zero, their energies agreed within 0.13 meV per atom in nine of ten, but about one magnetic run in fifty ended in another state."}, "notes": ["A learned potential took the relaxation's first steps, and DFT finished it. No distortion of lower symmetry was looked for, except any that an order of spins or orbitals brings, so the crystal may be unstable against one.", "The values with spin–orbit coupling rest on a further run, with no atom moved. All the others leave it out.", "The hull is built from a list of measured and predicted phases of these elements, in the same method. Most of those were relaxed by a learned potential and then loosely by DFT, which in a few left the potential's cell as it was.", "In our tests the cohesive energies of 22 transition metals missed by 0.4 eV per atom on average, and a compound carries its elements' errors in proportion.", "The states at the Fermi level are averaged over about 0.1 eV.", "Our list of phases has no other structure of this formula, so none was compared."], "structure": {"cell": {"a": 6.227}, "sites": [["Ta", "4a", 0, 0, 0], ["V", "4b", 0.5, 0.5, 0.5], ["W", "4c", 0.25, 0.25, 0.25], ["Ru", "4d", 0.75, 0.75, 0.75]], "relaxed_in": "r²SCAN", "before_relaxation": {"source": "a calculated one from the Alexandria database", "space_group": "F-43m", "cell": {"a": 6.268}, "sites": [["Ta", "4a", 0, 0, 0], ["V", "4b", 0.5, 0.5, 0.5], ["W", "4c", 0.25, 0.25, 0.25], ["Ru", "4d", 0.75, 0.75, 0.75]]}}, "values": {"formation_energy_eV_per_atom": -0.234, "energy_above_hull_meV_per_atom": 72, "cohesive_energy_eV_per_atom": 6.96, "band_gap_eV": 0.0, "states_at_fermi_level_per_eV_per_atom": 0.31, "unenhanced_sommerfeld_coefficient_mJ_per_K2_per_mol_of_atoms": 0.72, "density_g_per_cm3": 14.21, "volume_Å3_per_atom": 15.09, "magnetic_order": "none", "formation_energy_with_spin_orbit_eV_per_atom": -0.227, "band_gap_with_spin_orbit_eV": 0.0, "states_at_fermi_level_with_spin_orbit_per_eV_per_atom": 0.29, "dimensions_of_bonding": 3, "is_polar": false, "nearest_neighbours_Å": {"Ta–W": 2.7, "V–Ru": 2.7}, "neighbours": {"Ta": "4 W at 2.70 Å, 4 Ru at 2.70 Å and 6 V at 3.11 Å", "V": "4 Ru at 2.70 Å, 4 W at 2.70 Å and 6 Ta at 3.11 Å", "W": "4 Ta at 2.70 Å, 4 V at 2.70 Å and 6 Ru at 3.11 Å", "Ru": "4 V at 2.70 Å, 4 Ta at 2.70 Å and 6 W at 3.11 Å"}, "lowest_mixture_of_other_formulas": [{"formula": "Ta2WRu", "space_group": "P4/mmm", "share_of_atoms": 0.462, "formation_energy_eV_per_atom": -0.327, "structure_is_from": "OQMD"}, {"formula": "V2Ru", "space_group": "I4/mmm", "share_of_atoms": 0.346, "formation_energy_eV_per_atom": -0.374, "structure_is_from": "OQMD"}, {"formula": "VW7", "space_group": "P4/mmm", "share_of_atoms": 0.154, "formation_energy_eV_per_atom": -0.056, "structure_is_from": "OQMD"}, {"formula": "TaRu", "space_group": "P2/m", "share_of_atoms": 0.038, "formation_energy_eV_per_atom": -0.429, "structure_is_from": "our own calculations"}], "energy_above_that_mixture_meV_per_atom": 72}, "notes_on_the_results": {"notes": ["The formation energy is relative to bcc Ta, bcc V, bcc W and hcp Ru.", "No lower state came from starting with parallel or opposed spins."]}, "run_times": {"relaxation_and_ground_state": ["The learned potential PET-OMat, first guess at the structure, which DFT may not use (4 atoms): 19 s on 4 vCPUs (Intel Xeon).", "r²SCAN single point, 7 runs: from 5 s (4 atoms, 5×5×5 k-mesh, spin-polarised) to 15 s (8 atoms, 256 k-points, spin-polarised, light settings) on 4 vCPUs (Intel Xeon), summing to 69 s.", "r²SCAN relaxation, 2 runs (4 atoms, 4 steps): 12 s (9×9×9 k-mesh) and 13 s (15×15×15 k-mesh) on 4 vCPUs (Intel Xeon).", "r²SCAN single point with band energies (4 atoms, 9×9×9 k-mesh, bands at 132 k-points): 12 s on 4 vCPUs (Intel Xeon).", "r²SCAN single point with density of states (4 atoms, 13×13×13 k-mesh): 12 s on 4 vCPUs (Intel Xeon).", "r²SCAN+SOC single point with density of states (4 atoms, 13×13×13 k-mesh): 9 s on 16 vCPUs (Intel Xeon).", "Together these used 12 vCPU-minutes."]}}